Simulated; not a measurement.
{"formula": "TaIr5Ga4", "space_group": "P4/mmm", "property": "electric field gradients and quadrupole couplings", "method": {"name": "r²SCAN", "program": "dft", "known_error": "These runs use's own PAW data, which differ from the ground state's."}, "notes": ["The gradients are for atoms at rest. Vzz is the tensor's principal value of largest size. A coupling is the size of eQVzz/h, for the isotope's tabulated quadrupole moment Q (Stone, IAEA, INDC(NDS)-0833, 2021). A site's number counts its element's sites in the structure's order.", "Spin–orbit coupling is left out, which can move the gradients at and beside Ta and Ir. In our tests it moved some heavy elements' by next to nothing, and Bi's in Bi₂Se₃ by over half."], "caution": "Some of these results are doubtful; see the notes after them.", "structure": {"cell": {"a": 2.943, "c": 16.404}, "sites": [["Ta", "1a", 0, 0, 0], ["Ir", "1d", 0.5, 0.5, 0.5], ["Ir", "2h", 0.5, 0.5, 0.1159], ["Ir", "2h", 0.5, 0.5, 0.3086], ["Ga", "2g", 0, 0, 0.2109], ["Ga", "2g", 0, 0, 0.4038]], "relaxed_in": "r²SCAN", "starting_structure": "a calculated one from the Alexandria database"}, "values": {"sites": {"Ta": {"Vzz_1e21_V_per_m2": 4.0, "asymmetry": 0.0, "isotope": "181Ta", "quadrupole_coupling_size_MHz": 307, "highest_NQR_line_MHz": 65.8}, "Ir1": {"Vzz_1e21_V_per_m2": 11.9, "asymmetry": 0.0, "Vzz_axis": "along c", "isotope": "191Ir", "quadrupole_coupling_size_MHz": 234, "highest_NQR_line_MHz": 117}, "Ir2": {"Vzz_1e21_V_per_m2": 3.25, "asymmetry": 0.0, "Vzz_axis": "along c", "isotope": "191Ir", "quadrupole_coupling_size_MHz": 64.1, "highest_NQR_line_MHz": 32.0}, "Ir3": {"Vzz_1e21_V_per_m2": 9.56, "asymmetry": 0.0, "Vzz_axis": "along c", "isotope": "191Ir", "quadrupole_coupling_size_MHz": 189, "highest_NQR_line_MHz": 94.4}, "Ga1": {"Vzz_1e21_V_per_m2": -1.28, "asymmetry": 0.0, "isotope": "69Ga", "quadrupole_coupling_size_MHz": 5.31, "highest_NQR_line_MHz": 2.65}, "Ga2": {"Vzz_1e21_V_per_m2": -0.88, "asymmetry": 0.0, "isotope": "69Ga", "quadrupole_coupling_size_MHz": 3.65, "highest_NQR_line_MHz": 1.82}}}, "ground_state": {"method": "r²SCAN", "program": "dft", "energy_above_hull_meV_per_atom": 86, "magnetic_order": "none"}, "notes_on_the_results": {"notes": ["At Ir2, a coarser mesh of k-points changes the gradient by 5%.", "By Löwdin's projections in the DFT code, Ir1's d orbitals hold 8.14 electrons, and dxy + dx²−y² − (dxz + dyz)/2 − dz² is −0.01, with z along the axis of Vzz; Ir2's d orbitals hold 8.04 electrons, and dxy + dx²−y² − (dxz + dyz)/2 − dz² is −0.06, with z along the axis of Vzz; Ir3's d orbitals hold 8.15 electrons, and dxy + dx²−y² − (dxz + dyz)/2 − dz² is −0.02, with z along the axis of Vzz. These counts move charge from anions to cations, so they compare only between sites with like neighbours, and to about 0.03 electron. A positive imbalance makes Vzz more positive, but uneven p orbitals, which aren't counted, often outweigh it.", "The gradient at Ir1, Ir2 and Ir3 is less sure than the known error says.", "At Ta, Ga1 and Ga2, a coarser mesh of k-points may change the gradient by up to a quarter, or by 0.04 × 10²¹ V/m² where it is small."]}, "run_times": {"this_property": ["r²SCAN single point with electric field gradients (10 atoms, 2,904 k-points): 88 s on 4 vCPUs (Intel Xeon).", "r²SCAN single point with electric field gradients on a coarser k-mesh as a check (10 atoms, 1,350 k-points): 32 s on 4 vCPUs (Intel Xeon).", "r²SCAN single point (10 atoms, 576 k-points): 27 s on 4 vCPUs (AMD EPYC).", "Together these used 9.8 vCPU-minutes."]}}